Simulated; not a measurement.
{"formula": "AgAl5S8", "space_group": "F-43m", "property": "piezoelectric response", "method": {"name": "r²SCAN, from the Berry phases and stresses of strained cells, the Born charges and the vibrations at Γ, at 0 K", "program": "dft", "known_error": "In our tests of r²SCAN on three crystals like wurtzite, d₃₃ was 2 to 20% from the measured one, and a soft crystal's coefficients, or those whose electrons' and atoms' parts largely cancel, can be much further off."}, "notes": ["The coefficients are the independent ones of one domain, in Voigt's notation, with x along a and y in the plane of a and b. e is for a held strain, and d for a free crystal. Both change sign in the inverted crystal.", "The remaining notes are on the crystal's structure and ground state.", "r²SCAN puts Cu's and Ag's filled d levels too high, so such a compound's gap is typically 0.6 to 1.1 eV too narrow, and can close."], "values": {"largest_longitudinal_e_C_per_m2": 0.23, "largest_longitudinal_d_pC_per_N": 2.1, "largest_shear_d_pC_per_N": 3.7, "size_of_hydrostatic_d_pC_per_N": 0.0, "largest_longitudinal_g_mV_m_per_N": 21.7, "largest_thickness_coupling_k2_percent": 0.3, "largest_shear_thickness_coupling_k2_percent": 0.8, "largest_clamped_film_e31f_C_per_m2": 0.2, "largest_harvesting_figure_GPa": 0.43, "e_C_per_m2": {"e14": -0.2}, "d_pC_per_N": {"d14": -3.7}, "elastic_constants_GPa": {"C11": 118, "C12": 78.9, "C44": 55.5}}, "structure": {"cell": {"a": 10.12}, "sites": [["Ag", "4a", 0, 0, 0], ["Al", "4c", 0.25, 0.25, 0.25], ["Al", "16e", 0.6318, 0.6318, 0.6318], ["S", "16e", 0.3832, 0.3832, 0.3832], ["S", "16e", 0.8632, 0.8632, 0.8632]], "relaxed_in": "r²SCAN", "starting_structure": "a calculated one from the Materials Project"}, "ground_state": {"method": "r²SCAN", "program": "dft", "energy_above_hull_meV_per_atom": 27, "magnetic_order": "none"}, "notes_on_the_results": {"notes": ["The longitudinal e is largest in size along [111], at −0.23 C/m². Of that, −0.08 comes from the electrons with the atoms held, and −0.15 from the atoms' shifts, to which the vibration at 95 cm⁻¹ (68% Ag and 23% S, by kinetic energy) gives −0.13.", "A plate's most nearly longitudinal thickness vibration has a coupling k² of up to 0.3%, with the plate's normal along [111]. Along it, the static permittivity with the cell held is 10.9, and the stiffness against stretching is 166 GPa. A shear thickness vibration's k² is up to 0.8%, with the normal along [110]. Its motion is along (x, y, z) = (0.00, 0.00, 1.00), with an e of 0.20 C/m² in size and a stiffness at zero field of 55.5 GPa. The static permittivity along that normal is 10.9.", "In a film that its substrate holds in the plane, the transverse coefficient e₃₁,f, which is the charge on its faces for a stretch in the plane, is up to 0.20 C/m² in size, with the film's normal along [001]. With that normal, e₃₁,f is −0.20 C/m² for a stretch along (x, y, z) = (0.71, 0.71, 0.00), against +0.20 for one across that. Of the −0.20, −0.07 comes from the electrons with the atoms held, and −0.13 from the atoms' shifts, to which the vibration at 95 cm⁻¹ (68% Ag and 23% S, by kinetic energy) gives −0.11. The harvesting figure e₃₁,f²/ε is up to 0.43 GPa, with the normal along [001], where the film's relative permittivity is 10.9.", "In size, the largest longitudinal d is 2.1 pC/N, along [111]. The largest voltage coefficient g of a plate with electrodes on its faces, which is d over the free crystal's permittivity, both along its normal, is 21.7 mV m/N, along [111]. The largest shear coefficient of any cut is 3.7 pC/N in size, with the field along [001], and the shear in the plane normal to the field. The crystal isn't polar, so an equal pressure on all sides gives no polarisation."]}, "run_times": {"this_property": ["r²SCAN DFPT Γ-point phonons, permittivity and Born charges with their ground state (14 atoms, 4×4×4 k-mesh, further k-points of its own for the field's response): 20 s on 16 vCPUs (Intel Xeon).", "r²SCAN single point with Berry-phase polarisation, 3 runs (14 atoms, 5×5×5 k-mesh): 14 to 26 s each on 4 vCPUs (Intel Xeon), summing to 65 s.", "Together these used 9.7 vCPU-minutes."]}}